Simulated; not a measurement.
{"formula": "SrFeAgP", "space_group": "P4/nmm", "property": "magnetic ordering temperature, exchange couplings and magnons", "method": {"name": "r²SCAN linear response, with a classical Monte Carlo", "program": "The DFT code and UppASD 6.0.2"}, "notes": ["The spins are turned slightly, with all the electrons free to relax, and the energy is mapped on E = −Σ J e·e over pairs of unit vectors, so a positive J favours parallel spins.", "The Curie–Weiss temperature is much rougher than an ordering temperature, and can have the wrong sign where couplings compete.", "A coupling's neighbours are the number of such pairs that an atom of its first site has, on average.", "The remaining notes are on the crystal's structure and ground state.", "r²SCAN puts the magnetic metals Cr, Fe and Co too low in energy beside many of their compounds, so one that has been made can seem unstable, most of all where that element is among its competing phases.", "In square sheets of Fe in tetrahedra, r²SCAN gives moments that are too large, and often a gap. Real crystals with such sheets are mostly metals, with smaller moments or, as in FeSe and LiFeAs, no magnetic order.", "r²SCAN can give a metal moments that are too large, or that the real one lacks, and can choose the wrong order."], "caution": "Some of these results are doubtful; see the notes after them.", "values": {"neel_temperature_K": 342, "mean_field_temperature_K": 610, "curie_weiss_temperature_K": -943, "model_keeps_the_order": true, "magnon_bandwidth_meV": 375, "fastest_magnon_speed_km_per_s": 110, "mean_spins_with_what_they_induce_μB": {"Fe": 2.52}, "chief_couplings": [{"pair": "Fe–Fe", "distance_Å": 2.73, "neighbours": 2, "spins": "opposed", "J_meV": -81.7}, {"pair": "Fe–Fe", "distance_Å": 2.73, "neighbours": 2, "spins": "parallel", "J_meV": 33.6}, {"pair": "Fe–Fe", "distance_Å": 3.86, "neighbours": 4, "spins": "opposed", "J_meV": -37.4}, {"pair": "Fe–Fe", "distance_Å": 5.47, "neighbours": 2, "spins": "parallel", "J_meV": -5.5}, {"pair": "Fe–Fe", "distance_Å": 5.47, "neighbours": 2, "spins": "parallel", "J_meV": 3.8}, {"pair": "Fe–Fe", "distance_Å": 6.11, "neighbours": 4, "spins": "opposed", "J_meV": -1.6}, {"pair": "Fe–Fe", "distance_Å": 6.11, "neighbours": 4, "spins": "parallel", "J_meV": 1.1}, {"pair": "Fe–Fe", "distance_Å": 11.5, "neighbours": 4, "spins": "opposed", "J_meV": 0.6}, {"pair": "Fe–Fe", "distance_Å": 11.5, "neighbours": 4, "spins": "parallel", "J_meV": -0.3}]}, "structure": {"origin_choice": 2, "cell": {"a": 3.865, "c": 11.175}, "sites": [["Sr", "2c", 0.25, 0.25, 0.2515], ["Fe", "2a", 0.75, 0.25, 0], ["Ag", "2b", 0.75, 0.25, 0.5], ["P", "2c", 0.25, 0.25, 0.8863]], "relaxed_in": "r²SCAN", "starting_structure": "a calculated one from the Alexandria database"}, "ground_state": {"method": "r²SCAN", "program": "dft", "energy_above_hull_meV_per_atom": 109, "magnetic_order": "antiferromagnetic"}, "notes_on_the_results": {"notes": ["In this calculation it is a metal.", "All of one atom's couplings add up to: Fe +398 meV. In such a sum each counts as positive where it favours this order. The model fades them out between 12 and 24 Å, and each sum is of the faded ones, though the chief couplings are given whole. Pairs that the crystal's symmetry relates have different couplings in this order, which no Heisenberg model on a rigid lattice would give. One cause may be that the order strains the cell, so that the pairs' lengths differ from those listed by up to 0.05 Å. The couplings are therefore averaged for all but the magnons, and then add up to: Fe +158 meV. In the model, parallel spins lie 201 meV per spin above this order, with the structure held.", "In the model this order is stable against every small turn, so no spiral, canting or other order lies lower.", "Couplings that oppose this order cancel 30% of those that favour it. The Monte Carlo's figure is sensitive to errors in that share.", "The magnons are from linear spin-wave theory without anisotropy. The long waves' speed in the slowest direction couldn't be settled. The higher magnons would be broadened by the electrons' spin flips.", "The response is on a k-mesh of 405 points, with a smearing of 0.1 eV.", "A metal's distant couplings converge slowly. In our test on 142 metals of up to 16 atoms, by the force theorem, a k-mesh 1.5 times as fine, with the couplings faded out by 36 Å, changed the mean-field temperature by a median 1%. It changed those stiffnesses and magnon speeds that we would give as values by a median 3%, and one in ten by over 14%, and it reversed the order's stability against small turns in 9 of the metals.", "The remaining notes are on the crystal's structure and ground state.", "In its magnetic order, a distortion strains the crystal by up to 0.9%, which is averaged out in the structure that is given."]}, "run_times": {"this_property": ["r²SCAN single point (16 atoms, 48 k-points, spin-polarised, light settings): 16 s on 4 vCPUs (AMD EPYC).", "r²SCAN single point with exchange couplings (16 atoms, 405 k-points, spin-polarised): 9.9 min on 16 vCPUs (Intel Xeon).", "UppASD, classical Heisenberg Monte Carlo temperature scan with the model's ground state and spin waves (4 spins and 1,368 couplings per cell, supercells of some thousands of spins): 5.0 min on 2 vCPUs (Intel Xeon).", "Together these used 2.8 vCPU-hours."]}}